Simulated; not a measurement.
{"formula": "AgAu4", "space_group": "Immm", "property": "electric field gradients and quadrupole couplings", "method": {"name": "r²SCAN", "program": "dft", "known_error": "These runs use's own PAW data, which differ from the ground state's."}, "notes": ["The gradients are for atoms at rest. Vzz is the tensor's principal value of largest size. A coupling is the size of eQVzz/h, for the isotope's tabulated quadrupole moment Q (Stone, IAEA, INDC(NDS)-0833, 2021). A site's number counts its element's sites in the structure's order.", "Spin–orbit coupling is left out, which can move the gradients at and beside Au. In our tests it moved some heavy elements' by next to nothing, and Bi's in Bi₂Se₃ by over half."], "caution": "Some of these results are doubtful; see the notes after them.", "structure": {"cell": {"a": 2.9, "b": 4.139, "c": 14.536}, "sites": [["Ag", "2a", 0, 0, 0], ["Au", "4i", 0, 0, 0.1997], ["Au", "4i", 0, 0, 0.401]], "relaxed_in": "r²SCAN", "starting_structure": "a calculated one from the Alexandria database"}, "values": {"sites": {"Ag": {"Vzz_1e21_V_per_m2": 2.49, "asymmetry": 0.41}, "Au1": {"Vzz_1e21_V_per_m2": 1.67, "asymmetry": 0.62, "Vzz_axis": "along c (along its bonds to Ag and Au)", "isotope": "197Au", "quadrupole_coupling_size_MHz": 22.1, "highest_NQR_line_MHz": 11.7}, "Au2": {"Vzz_1e21_V_per_m2": 2.27, "asymmetry": 0.08, "Vzz_axis": "along b", "isotope": "197Au", "quadrupole_coupling_size_MHz": 30.1, "highest_NQR_line_MHz": 15.0}}}, "ground_state": {"method": "r²SCAN", "program": "dft", "energy_above_hull_meV_per_atom": 8, "magnetic_order": "none"}, "notes_on_the_results": {"notes": ["By Löwdin's projections in the DFT code, Au1's d orbitals hold 9.78 electrons, and dxy + dx²−y² − (dxz + dyz)/2 − dz² is 0.00, with z along the axis of Vzz; Au2's d orbitals hold 9.79 electrons, and dxy + dx²−y² − (dxz + dyz)/2 − dz² is −0.01, with z along the axis of Vzz. These counts move charge from anions to cations, so they compare only between sites with like neighbours, and to about 0.03 electron. A positive imbalance makes Vzz more positive, but uneven p orbitals, which aren't counted, often outweigh it.", "The gradient at Au1 and Au2 is less sure than the known error says. Those of linear gold(I) were 11 to 38% too small, and those of square-planar gold(III) up to 1.9 mm/s off, most of all where the measured one is near zero.", "At Ag, a coarser mesh of k-points may change the gradient by up to a quarter, or by 0.04 × 10²¹ V/m² where it is small."]}, "run_times": {"this_property": ["r²SCAN single point with electric field gradients (5 atoms, 4,480 k-points): 67 s on 4 vCPUs (Intel Xeon).", "r²SCAN single point with electric field gradients on a coarser k-mesh as a check (5 atoms, 2,592 k-points): 29 s on 4 vCPUs (Intel Xeon).", "r²SCAN single point (5 atoms, 1,200 k-points): 55 s on 4 vCPUs (Intel Xeon).", "Together these used 10 vCPU-minutes."]}}